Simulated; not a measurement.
{"formula": "Na3Ta2NbN6", "space_group": "C2/m", "property": "orbital make-up of the electronic states", "method": {"name": "r²SCAN, with Löwdin's projections of the states", "program": "our DFT code", "known_error": "In our tests on 61 crystals, our DFT code and VASP agreed within 0.05 eV on a centre and 1 point on a share nine times in ten, but another choice of orbitals often changes a share by 10 to 60% of itself, and typically moves a centre by 0.1 eV, or by 0.3 for an early metal's d and 0.7 for a metal's p."}, "notes": ["Our DFT code projects the states on free atoms' orbitals, made orthogonal by Löwdin's method, and our own script averages over energy, so counts and shares are approximate.", "A shell's centre is the mean energy of the middle 80% of its filled states, over all its element's atoms, and its marks are the means around their 10% and 90% points. Its count includes its share of the bonds, so a formally empty shell has one too.", "What a shell has below the lowest energy that is counted, as in the 2s bands of N, O and F, is left out, so its count can be short.", "Energies are from the valence-band top, and states are counted down to −12 eV. A shell may have gaps between its marks, so its centre is a mean and needn't be a level. Weight in a distant band can pull a mark far out, and the centre too.", "The shares of the highest filled and the lowest empty state are means over any states that are degenerate with them. Those within 0.3 eV can differ, since a flatter band nearby can outweigh that state.", "The rest of the states lies in shells that aren't named, such as most elements' outer s, or in no orbital, as between the atoms. Most metals' empty p shells aren't projected on, so their neighbours' counts and shares take in part of that weight.", "These states are calculated without spin–orbit coupling, which would split Ta 5d.", "The remaining notes are on the crystal's structure and ground state.", "The gap in r²SCAN is typically 20 to 30% too narrow, by our tests."], "structure": {"cell": {"a": 5.409, "b": 9.368, "c": 5.914, "beta": 107.75}, "sites": [["Na", "2a", 0, 0, 0], ["Na", "4g", 0, 0.3337, 0], ["Ta", "4h", 0, 0.1667, 0.5], ["Nb", "2d", 0, 0.5, 0.5], ["N", "4i", 0.2299, 0, 0.6932], ["N", "8j", 0.2317, 0.3328, 0.6932]], "relaxed_in": "r²SCAN", "starting_structure": "a calculated one from the Alexandria database"}, "values": {"filled_shells": {"Ta 5d": {"electrons_per_atom": 2.6, "centre_eV": -3.85, "lower_mark_eV": -5.2, "upper_mark_eV": -1.9}, "Nb 4d": {"electrons_per_atom": 2.8, "centre_eV": -3.85, "lower_mark_eV": -5.3, "upper_mark_eV": -1.8}, "N 2p": {"electrons_per_atom": 4.2, "centre_eV": -2.7, "lower_mark_eV": -4.8, "upper_mark_eV": -0.7}}, "shares_within_0.3_eV_of_the_valence_band_top_percent": {"N 2p": 94, "Ta 5d": 2, "Nb 4d": 1, "the rest": 3}, "shares_within_0.3_eV_of_the_conduction_band_bottom_percent": {"Ta 5d": 33, "Nb 4d": 29, "N 2p": 27, "the rest": 11}, "shares_of_the_highest_filled_state_percent": {"N 2p": 98, "the rest": 2}, "shares_of_the_lowest_empty_state_percent": {"Ta 5d": 36, "Nb 4d": 29, "N 2p": 25, "the rest": 11}}, "ground_state": {"method": "r²SCAN", "program": "our DFT code", "energy_above_hull_meV_per_atom": 5, "magnetic_order": "none"}, "run_times": {"this_property": ["Our DFT code, r²SCAN single point with density of states (12 atoms, 180 k-points, 1,440-point k-mesh for the density of states): 32 s on 16 vCPUs (Intel Xeon)."]}}